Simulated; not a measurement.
{"formula": "ZrMo2O8", "space_group": "C2/c", "property": "shifts of the vibrations at Γ with pressure", "method": {"name": "harmonic modes at Γ, from force constants by perturbation theory in r²SCAN, in cells with 2% less and more volume, with the shape and atoms relaxed", "program": "The DFT code, with our own scripts for the modes and their slopes", "known_error": "In our tests on 14 insulators without moments, half of 62 measured slopes, all under 10 cm⁻¹ per GPa, were met within 0.4, and nine in ten within 1.1."}, "notes": ["A Grüneisen parameter is −d ln ν/d ln V, and a slope is that times the frequency over the bulk modulus, both at zero pressure and 0 K.", "In our tests, two codes' Grüneisen parameters differed by up to 0.15 for lines above 170 cm⁻¹, and mostly by up to 0.4 for those from 90 to 150, and none under 90 was compared. For a line near 90 cm⁻¹ that pressure softens fast, they were −5.9 and −4.4.", "Polar modes are taken at their transverse frequencies.", "The cell's angles change too, so the axes' changes needn't add up to the volume's.", "The remaining notes are on the crystal's structure and ground state.", "In a wide-gap oxide of Ti, V, Nb, Ta, Mo or W, the gap in r²SCAN is typically 0 to 15% below the measured edge of absorption, by our tests."], "values": {"highest_mode_slope_cm-1_per_GPa": -0.5, "highest_mode_gruneisen_parameter": -0.04, "least_gruneisen_parameter_of_modes_from_50_cm-1": null, "modes": [{"frequency_cm-1": 66, "symmetry": "Ag", "allowed_in": "Raman", "gruneisen_parameter": -0.2, "slope_cm-1_per_GPa": -0.1, "kinetic_energy_and_motion": "Mo 51%, O 49%"}, {"frequency_cm-1": 69, "symmetry": "Au", "allowed_in": "infrared", "gruneisen_parameter": -3.2, "slope_cm-1_per_GPa": -2.3, "kinetic_energy_and_motion": "Mo 51%, O 38%"}, {"frequency_cm-1": 78, "symmetry": "Bu", "allowed_in": "infrared", "gruneisen_parameter": null, "slope_cm-1_per_GPa": null, "kinetic_energy_and_motion": "O 49%, Mo 44%"}, {"frequency_cm-1": 103, "symmetry": "Au", "allowed_in": "infrared", "gruneisen_parameter": 0.3, "slope_cm-1_per_GPa": 0.3, "kinetic_energy_and_motion": "O 59%, Mo 41%"}, {"frequency_cm-1": 110, "symmetry": "Bg", "allowed_in": "Raman", "gruneisen_parameter": 2.5, "slope_cm-1_per_GPa": 3.0, "kinetic_energy_and_motion": "Mo 50%, O 42%"}, {"frequency_cm-1": 122, "symmetry": "Bg", "allowed_in": "Raman", "gruneisen_parameter": 0.6, "slope_cm-1_per_GPa": 0.8, "kinetic_energy_and_motion": "Mo 55%, O 45%"}, {"frequency_cm-1": 135, "symmetry": "Ag", "allowed_in": "Raman", "gruneisen_parameter": 0.1, "slope_cm-1_per_GPa": 0.1, "kinetic_energy_and_motion": "Zr 51%, O 39%"}, {"frequency_cm-1": 143, "symmetry": "Bu", "allowed_in": "infrared", "gruneisen_parameter": 2.5, "slope_cm-1_per_GPa": 3.9, "kinetic_energy_and_motion": "O 58%, Mo 25%, Zr 17%"}, {"frequency_cm-1": 161, "symmetry": "Ag", "allowed_in": "Raman", "gruneisen_parameter": -0.1, "slope_cm-1_per_GPa": -0.1, "kinetic_energy_and_motion": "O 65%, Mo 34%"}, {"frequency_cm-1": 162, "symmetry": "Bg", "allowed_in": "Raman", "gruneisen_parameter": 0.2, "slope_cm-1_per_GPa": 0.4, "kinetic_energy_and_motion": "O 56%, Zr 28%, Mo 17%"}, {"frequency_cm-1": 163, "symmetry": "Bu", "allowed_in": "infrared", "gruneisen_parameter": 0.9, "slope_cm-1_per_GPa": 1.5, "kinetic_energy_and_motion": "O 78%, Zr 20%"}, {"frequency_cm-1": 165, "symmetry": "Bg", "allowed_in": "Raman", "gruneisen_parameter": 3.1, "slope_cm-1_per_GPa": 5.5, "kinetic_energy_and_motion": "O 49%, Zr 35%, Mo 15%"}, {"frequency_cm-1": 177, "symmetry": "Au", "allowed_in": "infrared", "gruneisen_parameter": 0.45, "slope_cm-1_per_GPa": 0.8, "kinetic_energy_and_motion": "O 71%, Mo 28%"}, {"frequency_cm-1": 179, "symmetry": "Bg", "allowed_in": "Raman", "gruneisen_parameter": 0.34, "slope_cm-1_per_GPa": 0.6, "kinetic_energy_and_motion": "Zr 51%, O 36%"}, {"frequency_cm-1": 193, "symmetry": "Ag", "allowed_in": "Raman", "gruneisen_parameter": 1.24, "slope_cm-1_per_GPa": 2.5, "kinetic_energy_and_motion": "O 45%, Zr 28%, Mo 26%"}, {"frequency_cm-1": 204, "symmetry": "Au", "allowed_in": "infrared", "gruneisen_parameter": 0.77, "slope_cm-1_per_GPa": 1.6, "kinetic_energy_and_motion": "O 68%, Zr 25%"}, {"frequency_cm-1": 209, "symmetry": "Bu", "allowed_in": "infrared", "gruneisen_parameter": 1.93, "slope_cm-1_per_GPa": 4.2, "kinetic_energy_and_motion": "Zr 59%, O 28%"}, {"frequency_cm-1": 220, "symmetry": "Ag", "allowed_in": "Raman", "gruneisen_parameter": -0.62, "slope_cm-1_per_GPa": -1.4, "kinetic_energy_and_motion": "O 76%, Mo 23%"}, {"frequency_cm-1": 229, "symmetry": "Bg", "allowed_in": "Raman", "gruneisen_parameter": 0.75, "slope_cm-1_per_GPa": 1.8, "kinetic_energy_and_motion": "O 78%, Zr 15%"}, {"frequency_cm-1": 242, "symmetry": "Ag", "allowed_in": "Raman", "gruneisen_parameter": 1.2, "slope_cm-1_per_GPa": 3.1, "kinetic_energy_and_motion": "O 73%, Mo 26%"}, {"frequency_cm-1": 253, "symmetry": "Au", "allowed_in": "infrared", "gruneisen_parameter": 0.71, "slope_cm-1_per_GPa": 1.9, "kinetic_energy_and_motion": "O 43%, Mo 30%, Zr 26%"}, {"frequency_cm-1": 259, "symmetry": "Ag", "allowed_in": "Raman", "gruneisen_parameter": 0.82, "slope_cm-1_per_GPa": 2.2, "kinetic_energy_and_motion": "O 77%, Mo 21%"}, {"frequency_cm-1": 279, "symmetry": "Bg", "allowed_in": "Raman", "gruneisen_parameter": 1.24, "slope_cm-1_per_GPa": 3.7, "kinetic_energy_and_motion": "O 49%, Zr 36%"}, {"frequency_cm-1": 282, "symmetry": "Bu", "allowed_in": "infrared", "gruneisen_parameter": 2.17, "slope_cm-1_per_GPa": 6.5, "kinetic_energy_and_motion": "O 52%, Zr 41%"}, {"frequency_cm-1": 301, "symmetry": "Bg", "allowed_in": "Raman", "gruneisen_parameter": 0.3, "slope_cm-1_per_GPa": 1.0, "kinetic_energy_and_motion": "O 80%, Mo 18%"}, {"frequency_cm-1": 308, "symmetry": "Bu", "allowed_in": "infrared", "gruneisen_parameter": -0.32, "slope_cm-1_per_GPa": -1.0, "kinetic_energy_and_motion": "O 78%, Mo 21%"}, {"frequency_cm-1": 314, "symmetry": "Au", "allowed_in": "infrared", "gruneisen_parameter": 1.51, "slope_cm-1_per_GPa": 5.0, "kinetic_energy_and_motion": "O 95%"}, {"frequency_cm-1": 326, "symmetry": "Ag", "allowed_in": "Raman", "gruneisen_parameter": 1.71, "slope_cm-1_per_GPa": 5.9, "kinetic_energy_and_motion": "Mo 50%, O 41%"}, {"frequency_cm-1": 327, "symmetry": "Au", "allowed_in": "infrared", "gruneisen_parameter": 0.05, "slope_cm-1_per_GPa": 0.2, "kinetic_energy_and_motion": "O 91%"}, {"frequency_cm-1": 327, "symmetry": "Bu", "allowed_in": "infrared", "gruneisen_parameter": -0.2, "slope_cm-1_per_GPa": -0.7, "kinetic_energy_and_motion": "O 87%"}, {"frequency_cm-1": 333, "symmetry": "Bg", "allowed_in": "Raman", "gruneisen_parameter": 1.26, "slope_cm-1_per_GPa": 4.4, "kinetic_energy_and_motion": "O 69%, Mo 22%"}, {"frequency_cm-1": 345, "symmetry": "Bg", "allowed_in": "Raman", "gruneisen_parameter": 1.42, "slope_cm-1_per_GPa": 5.2, "kinetic_energy_and_motion": "O 64%, Mo 28%"}, {"frequency_cm-1": 355, "symmetry": "Au", "allowed_in": "infrared", "gruneisen_parameter": 0.81, "slope_cm-1_per_GPa": 3.0, "kinetic_energy_and_motion": "O 85%"}, {"frequency_cm-1": 357, "symmetry": "Bu", "allowed_in": "infrared", "gruneisen_parameter": -0.06, "slope_cm-1_per_GPa": -0.2, "kinetic_energy_and_motion": "O 90%"}, {"frequency_cm-1": 361, "symmetry": "Ag", "allowed_in": "Raman", "gruneisen_parameter": 1.49, "slope_cm-1_per_GPa": 5.7, "kinetic_energy_and_motion": "O 86%"}, {"frequency_cm-1": 363, "symmetry": "Au", "allowed_in": "infrared", "gruneisen_parameter": 0.99, "slope_cm-1_per_GPa": 3.8, "kinetic_energy_and_motion": "O 86%"}, {"frequency_cm-1": 377, "symmetry": "Bg", "allowed_in": "Raman", "gruneisen_parameter": 0.8, "slope_cm-1_per_GPa": 3.2, "kinetic_energy_and_motion": "O 94%"}, {"frequency_cm-1": 382, "symmetry": "Bu", "allowed_in": "infrared", "gruneisen_parameter": 0.93, "slope_cm-1_per_GPa": 3.8, "kinetic_energy_and_motion": "O 94%"}, {"frequency_cm-1": 397, "symmetry": "Ag", "allowed_in": "Raman", "gruneisen_parameter": 0.29, "slope_cm-1_per_GPa": 1.2, "kinetic_energy_and_motion": "O 96%"}, {"frequency_cm-1": 409, "symmetry": "Bu", "allowed_in": "infrared", "gruneisen_parameter": 2.0, "slope_cm-1_per_GPa": 8.6, "kinetic_energy_and_motion": "O 90%"}, {"frequency_cm-1": 410, "symmetry": "Au", "allowed_in": "infrared", "gruneisen_parameter": 0.98, "slope_cm-1_per_GPa": 4.2, "kinetic_energy_and_motion": "O 96%"}, {"frequency_cm-1": 430, "symmetry": "Ag", "allowed_in": "Raman", "gruneisen_parameter": 0.96, "slope_cm-1_per_GPa": 4.3, "kinetic_energy_and_motion": "O 89%"}, {"frequency_cm-1": 438, "symmetry": "Bg", "allowed_in": "Raman", "gruneisen_parameter": 0.99, "slope_cm-1_per_GPa": 4.6, "kinetic_energy_and_motion": "O 83%"}, {"frequency_cm-1": 473, "symmetry": "Bu", "allowed_in": "infrared", "gruneisen_parameter": 0.95, "slope_cm-1_per_GPa": 4.7, "kinetic_energy_and_motion": "O 92%"}, {"frequency_cm-1": 545, "symmetry": "Au", "allowed_in": "infrared", "gruneisen_parameter": 0.43, "slope_cm-1_per_GPa": 2.5, "kinetic_energy_and_motion": "O 84%, Mo 15%"}, {"frequency_cm-1": 554, "symmetry": "Bu", "allowed_in": "infrared", "gruneisen_parameter": 1.0, "slope_cm-1_per_GPa": 5.8, "kinetic_energy_and_motion": "O 79%, Mo 20%; stretches Mo–O"}, {"frequency_cm-1": 575, "symmetry": "Ag", "allowed_in": "Raman", "gruneisen_parameter": 0.33, "slope_cm-1_per_GPa": 2.0, "kinetic_energy_and_motion": "O 99%"}, {"frequency_cm-1": 583, "symmetry": "Au", "allowed_in": "infrared", "gruneisen_parameter": 1.12, "slope_cm-1_per_GPa": 6.9, "kinetic_energy_and_motion": "O 79%, Mo 20%; stretches Mo–O"}, {"frequency_cm-1": 590, "symmetry": "Bg", "allowed_in": "Raman", "gruneisen_parameter": 0.17, "slope_cm-1_per_GPa": 1.1, "kinetic_energy_and_motion": "O 98%"}, {"frequency_cm-1": 698, "symmetry": "Bg", "allowed_in": "Raman", "gruneisen_parameter": 1.0, "slope_cm-1_per_GPa": 7.4, "kinetic_energy_and_motion": "O 94%; stretches Mo–O"}, {"frequency_cm-1": 707, "symmetry": "Ag", "allowed_in": "Raman", "gruneisen_parameter": 1.13, "slope_cm-1_per_GPa": 8.4, "kinetic_energy_and_motion": "O 97%; stretches Mo–O"}, {"frequency_cm-1": 707, "symmetry": "Bu", "allowed_in": "infrared", "gruneisen_parameter": 0.54, "slope_cm-1_per_GPa": 4.0, "kinetic_energy_and_motion": "O 85%; stretches Mo–O"}, {"frequency_cm-1": 724, "symmetry": "Ag", "allowed_in": "Raman", "gruneisen_parameter": 0.92, "slope_cm-1_per_GPa": 7.0, "kinetic_energy_and_motion": "O 88%; stretches Mo–O"}, {"frequency_cm-1": 738, "symmetry": "Bg", "allowed_in": "Raman", "gruneisen_parameter": 0.84, "slope_cm-1_per_GPa": 6.5, "kinetic_energy_and_motion": "O 88%; stretches Mo–O"}, {"frequency_cm-1": 763, "symmetry": "Au", "allowed_in": "infrared", "gruneisen_parameter": 0.75, "slope_cm-1_per_GPa": 6.0, "kinetic_energy_and_motion": "O 96%; stretches Mo–O"}, {"frequency_cm-1": 821, "symmetry": "Bu", "allowed_in": "infrared", "gruneisen_parameter": 0.46, "slope_cm-1_per_GPa": 4.0, "kinetic_energy_and_motion": "O 90%; stretches Mo–O"}, {"frequency_cm-1": 827, "symmetry": "Bg", "allowed_in": "Raman", "gruneisen_parameter": 0.36, "slope_cm-1_per_GPa": 3.2, "kinetic_energy_and_motion": "O 88%; stretches Mo–O"}, {"frequency_cm-1": 848, "symmetry": "Au", "allowed_in": "infrared", "gruneisen_parameter": 0.43, "slope_cm-1_per_GPa": 3.9, "kinetic_energy_and_motion": "O 90%; stretches Mo–O"}, {"frequency_cm-1": 880, "symmetry": "Ag", "allowed_in": "Raman", "gruneisen_parameter": 0.44, "slope_cm-1_per_GPa": 4.1, "kinetic_energy_and_motion": "O 93%; stretches Mo–O"}, {"frequency_cm-1": 982, "symmetry": "Au", "allowed_in": "infrared", "gruneisen_parameter": -0.3, "slope_cm-1_per_GPa": -3.1, "kinetic_energy_and_motion": "O 88%; stretches Mo–O"}, {"frequency_cm-1": 1004, "symmetry": "Ag", "allowed_in": "Raman", "gruneisen_parameter": -0.32, "slope_cm-1_per_GPa": -3.4, "kinetic_energy_and_motion": "O 88%; stretches Mo–O"}, {"frequency_cm-1": 1010, "symmetry": "Bu", "allowed_in": "infrared", "gruneisen_parameter": -0.03, "slope_cm-1_per_GPa": -0.3, "kinetic_energy_and_motion": "O 86%; stretches Mo–O"}, {"frequency_cm-1": 1025, "symmetry": "Bg", "allowed_in": "Raman", "gruneisen_parameter": -0.04, "slope_cm-1_per_GPa": -0.5, "kinetic_energy_and_motion": "O 86%; stretches Mo–O"}], "bulk_modulus_GPa": 95, "percent_change_of_axes_for_1_percent_of_volume": {"a": -0.03, "b": 0.74, "c": 0.32}}, "measured": ["Measured on ZrMo2O8 (α, P-31c): bulk modulus 17 GPa."], "structure": {"cell": {"a": 11.479, "b": 7.92, "c": 7.48, "beta": 122.27}, "sites": [["Zr", "4e", 0, 0.0198, 0.25], ["Mo", "8f", 0.2171, 0.2782, 0.7584], ["O", "8f", 0.0938, 0.1135, 0.5805], ["O", "8f", 0.1323, 0.4619, 0.6656], ["O", "8f", 0.1465, 0.2035, 0.2871], ["O", "8f", 0.1537, 0.1645, 0.9384]], "relaxed_in": "r²SCAN", "starting_structure": "a measured one from the Crystallography Open Database"}, "ground_state": {"method": "r²SCAN", "program": "dft", "energy_above_hull_meV_per_atom": 0, "magnetic_order": "none"}, "notes_on_the_results": {"notes": ["The line at 78 cm⁻¹ moves too unevenly on the two sides to have a single slope. Squeezing and stretching give Grüneisen parameters of 2.66 and −0.06. Any other figure for such a line is the mean of the two sides', and counts as no value.", "A separate calculation of its harmonic spectrum, by frozen waves, found no imaginary mode at its own wavevectors."]}, "run_times": {"this_property": ["r²SCAN relaxation in a fixed cell, 7 runs (22 atoms, 144 k-points): from 17 s (4 steps) to 38 s (6 steps) on 16 vCPUs (AMD EPYC), summing to 3.1 min.", "r²SCAN DFPT Γ-point phonons with their ground state, 3 runs (22 atoms, 36 k-points): 28 to 38 s each on 16 vCPUs (AMD EPYC), summing to 1.7 min.", "Together these used 77 vCPU-minutes."]}}